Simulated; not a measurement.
{"formula": "Cr2P2O7", "space_group": "C2/m", "property": "orbital make-up of the electronic states", "method": {"name": "r²SCAN+U (U = 1 eV on Cr), with Löwdin's projections of the states", "program": "our DFT code", "known_error": "In our tests on eleven compounds of Cr to Ni, VASP's U, which acts on other orbitals than our DFT code's, gave the d states 1 to 9 points more of the valence edge, in one made the lowest empty state another band's, and moved the d states' centre up by up to 0.4 eV and the anion's p down by up to 0.6 in the five where those were compared, while another choice of orbitals often changes a share by 10 to 60% of itself."}, "notes": ["Our DFT code projects the states on free atoms' orbitals, made orthogonal by Löwdin's method, and our own script averages over energy, so counts and shares are approximate.", "A shell's centre is the mean energy of the middle 80% of its filled states, over all its element's atoms, and its marks are the means around their 10% and 90% points. Its count includes its share of the bonds, so a formally empty shell has one too.", "What a shell has below the lowest energy that is counted, as in the 2s bands of N, O and F, is left out, so its count can be short.", "Energies are from the valence-band top, and states are counted down to −12 eV. A shell may have gaps between its marks, so its centre is a mean and needn't be a level. Weight in a distant band can pull a mark far out, and the centre too.", "The U lowers the filled states of the shell that it acts on and raises the empty ones, so these figures depend on its size.", "The shares of the highest filled and the lowest empty state are means over any states that are degenerate with them. Those within 0.3 eV can differ, since a flatter band nearby can outweigh that state.", "The rest of the states lies in shells that aren't named, such as most elements' outer s, or in no orbital, as between the atoms. Most metals' empty p shells aren't projected on, so their neighbours' counts and shares take in part of that weight.", "The remaining notes are on the crystal's structure and ground state.", "In our tests on oxides, the gap in r²SCAN with a U missed measured ones by 0.5 eV on average, and was about as often too wide as too narrow.", "r²SCAN+U can choose the wrong magnetic order, or give one to a crystal that really has none."], "caution": "The crystal's structure or ground state is in some doubt; see the notes after the results.", "structure": {"cell": {"a": 7.04, "b": 8.429, "c": 4.584, "beta": 108.35}, "sites": [["Cr", "4g", 0, 0.3118, 0], ["P", "4i", 0.1986, 0, 0.4097], ["O", "2c", 0, 0, 0.5], ["O", "4i", 0.3683, 0, 0.7189], ["O", "8j", 0.2022, 0.1497, 0.2299]], "relaxed_in": "r²SCAN+U (U = 1 eV on Cr)", "starting_structure": "a calculated one from the Alexandria database"}, "values": {"filled_shells": {"Cr 3d": {"electrons_per_atom": 4.4, "centre_eV": -1.5, "lower_mark_eV": -5.8, "upper_mark_eV": -0.2}, "P 3p": {"electrons_per_atom": 0.9, "centre_eV": -7.62, "lower_mark_eV": -9.3, "upper_mark_eV": -4.6}, "O 2p": {"electrons_per_atom": 4.9, "centre_eV": -5.52, "lower_mark_eV": -8.7, "upper_mark_eV": -3.3}}, "shares_within_0.3_eV_of_the_valence_band_top_percent": {"Cr 3d": 80, "O 2p": 12, "P 3p": 1, "the rest": 7}, "shares_within_0.3_eV_of_the_conduction_band_bottom_percent": {"Cr 3d": 77, "O 2p": 11, "P 3p": 2, "the rest": 11}, "shares_of_the_highest_filled_state_percent": {"Cr 3d": 74, "O 2p": 20, "P 3p": 1, "the rest": 5}, "shares_of_the_lowest_empty_state_percent": {"Cr 3d": 78, "O 2p": 7, "P 3p": 3, "the rest": 12}}, "ground_state": {"method": "r²SCAN+U", "program": "our DFT code", "energy_above_hull_meV_per_atom": 45, "magnetic_order": "antiferromagnetic"}, "notes_on_the_results": {"notes": ["The remaining notes are on the crystal's structure and ground state.", "Another structure of this formula, a measured one (COD 2100551) in space group C2/c, lies 6 meV per atom below the crystal.", "The electrons with a U may settle in several states, and this is the lowest that a search found in this cell."]}, "run_times": {"this_property": ["Our DFT code, r²SCAN+U single point with density of states (22 atoms, 4×4×4 k-mesh, 9×9×9 k-mesh for the density of states, spin-polarised): 98 s on 16 vCPUs (Intel Xeon)."]}}